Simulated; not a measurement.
{"formula": "Na2S2O6", "space_group": "P-31m", "property": "effective masses", "method": {"name": "r²SCAN without spin–orbit coupling or phonons, as the bare bands' conductivity masses, averaged over each edge's carriers at 300 K", "program": "The DFT code and BoltzTraP2 26.3.1", "known_error": "In our tests against HSE06 with spin–orbit coupling, r²SCAN's mean masses were 8% off for the electrons of 12 semiconductors and 13% off for the holes of nine, which were mostly too light."}, "notes": ["A carrier's mass is the harmonic mean over directions.", "The distance to the next band is the least at one k-point, among the states within 0.1 eV of the edge.", "Values are capped at 50 mₑ. A heavier mass is only rough, and the interpolation's noise can make it far too light.", "The remaining notes are on the crystal's structure and ground state.", "The gap in r²SCAN is typically 20 to 30% too narrow, by our tests."], "caution": "The crystal's structure or ground state is in some doubt; see the notes after the results.", "values": {"electron_mass_mₑ": 0.76, "electron_masses_by_direction_mₑ": {"in the ab plane": 0.96, "along c": 0.54}, "electron_density_of_states_mass_mₑ": 0.77, "effective_density_of_conduction_states_at_300_K_per_cm3": 1.7e+19, "conduction_bottom_at": "A", "distance_to_the_next_conduction_band_eV": 1.79, "hole_mass_mₑ": 1.7, "hole_masses_by_direction_mₑ": {"in the ab plane": "over 50", "along c": 0.58}, "hole_density_of_states_mass_mₑ": 14, "effective_density_of_valence_states_at_300_K_per_cm3": 1.4e+21, "valence_top_at": "A", "distance_to_the_next_valence_band_eV": 0.32}, "structure": {"cell": {"a": 5.308, "c": 5.599}, "sites": [["Na", "2c", "1/3", "2/3", 0], ["S", "2e", 0, 0, 0.3071], ["O", "6k", 0.2662, 0, 0.2411]], "relaxed_in": "r²SCAN", "starting_structure": "a calculated one from the Alexandria database"}, "ground_state": {"method": "r²SCAN", "program": "dft", "energy_above_hull_meV_per_atom": 61, "magnetic_order": "none"}, "notes_on_the_results": {"notes": ["Holes, whose edge lies at A: 300 mₑ in the ab plane and 0.58 along c, with a harmonic mean of 1.72. Their density-of-states mass, with all bands and valleys, is 14.4 mₑ. At the edge's own wavevector, the next band lies 0.81 eV lower. Among the states within 0.1 eV of the edge, that vertical distance falls to about 0.32 eV.", "The remaining notes are on the crystal's structure and ground state.", "Learned potentials relaxed some other structures of this formula and put them higher, and DFT didn't calculate them, so one may still be lower."]}, "run_times": {"this_property": ["r²SCAN single point with band energies, 2 runs (10 atoms, 81 k-points): 5 s (bands at 1 k-point) and 9 s (bands at 65 k-points) on 4 vCPUs (Intel Xeon).", "r²SCAN single point with band energies, 4 runs (10 atoms, 81 k-points): from 6 s to 14 s (both of those: bands at 320 k-points) on 16 vCPUs (Intel Xeon), summing to 36 s.", "BoltzTraP2, band interpolation and Boltzmann transport (10 atoms, 4 bands, 562 irreducible k-points): 14 s on 4 vCPUs (Intel Xeon).", "Together these used 11 vCPU-minutes."]}}